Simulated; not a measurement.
{"formula": "Co4Ni3", "space_group": "P6_3/m", "property": "plasma frequency and Fermi velocity", "method": {"name": "r²SCAN", "program": "The DFT code and BoltzTraP2 26.3.1", "known_error": "In our tests on 28 metals, its plasma frequencies missed the measured ones by 13% in the median and were mostly too high, most of all in the magnets Fe and FeSn, at 1.7 and 2.6 times the measured."}, "notes": ["BoltzTraP2 interpolated the bands from 3384 irreducible k-points. The sums over the Fermi surface are at 300 K, without spin–orbit coupling. The plasma frequency is Drude's, unscreened. All electrons are taken to have one mean free path λ, which isn't calculated. Correlations that make electrons heavier are left out.", "These are the figures of the magnetic order that is given, and can change much with that order.", "The remaining notes are on the crystal's structure and ground state.", "r²SCAN puts the magnetic metals Cr, Fe and Co too low in energy beside many of their compounds, so one that has been made can seem unstable, most of all where that element is among its competing phases.", "r²SCAN can give a metal moments that are too large, or that the real one lacks, and can choose the wrong order."], "structure": {"cell": {"a": 6.553, "c": 3.988}, "sites": [["Co", "2c", "1/3", "2/3", 0.25], ["Co", "6h", 0.4772, 0.0951, 0.25], ["Ni", "6h", 0.0484, 0.8116, 0.25]], "relaxed_in": "r²SCAN", "starting_structure": "a calculated one from the Alexandria database"}, "values": {"plasma_frequency_eV": 5.93, "rms_fermi_velocity_1e5_m_per_s": 4.42, "resistivity_times_mean_free_path_1e-16_ohm_m2": 10.0, "lowest_plasma_frequency_eV": 5.88, "highest_plasma_frequency_eV": 5.96, "resistivity_times_mean_free_path_along_best_axis_1e-16_ohm_m2": 9.87, "resistivity_times_mean_free_path_along_worst_axis_1e-16_ohm_m2": 10.1, "spin_polarisation_of_current_percent": 86}, "ground_state": {"method": "r²SCAN", "program": "dft", "energy_above_hull_meV_per_atom": 30, "magnetic_order": "ferromagnetic"}, "notes_on_the_results": {"notes": ["The plasma frequency is 5.96 eV in the ab plane and 5.88 along c, with a root mean square of 5.93.", "The resistivity times λ is 10.1 × 10⁻¹⁶ Ω m² in the ab plane and 9.87 along c, with a harmonic mean of 10.0.", "The mean plasma frequency is 5.72 eV for the majority spin and 1.56 eV for the minority spin, which add in squares. In these sums the two spins have 0.13 and 0.60 states per eV and atom, with root-mean-square velocities of 10.1 and 1.28 × 10⁵ m/s. With one relaxation time, the current's spin polarisation is 86%, in favour of the majority spin."]}, "run_times": {"this_property": ["r²SCAN single point with band energies, 30 runs (14 atoms, 832 k-points, spin-polarised): from 29 s (bands at 63 k-points) to 59 s (bands at 260 k-points) on 16 vCPUs (AMD EPYC), summing to 22 min.", "BoltzTraP2, band interpolation and Boltzmann transport, 4 runs (14 atoms): from 34 s (21 bands, 162 irreducible k-points) to 49 s (21 bands, 1,156 irreducible k-points) on 4 vCPUs (AMD EPYC), summing to 2.7 min.", "BoltzTraP2, band interpolation and Boltzmann transport (14 atoms, 22 bands, 3,384 irreducible k-points): 82 s on 32 vCPUs (AMD EPYC).", "Together these used 6.9 vCPU-hours."]}}